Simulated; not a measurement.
{"formula": "NiCuAu", "space_group": "Cmcm", "property": "optical response and colour of a metal", "method": {"name": "r²SCAN", "program": "dft", "known_error": "In our tests on 21 metals, its reflectance near 633 nm missed the measured one by 4 percentage points in the median, but by 19 to 28 in copper, TiN and AuAl₂, and in an earlier test by 38 in VN."}, "notes": ["The spectrum is that of independent particles, without local fields or spin–orbit coupling. The free electrons' damping isn't calculated, but taken as 0.1 eV. The transitions between bands are smeared by 0.1 eV, and their lifetimes, which would smooth peaks and dips, are left out.", "A reflectance is a flat surface's at normal incidence, and the colour is that of its mirror reflection in daylight. They and ε are means over polarisations. The film is free-standing and has that mean ε, and the sunlight is AM1.5G. The sphere is far smaller than the wavelength, and a value for a range is a mean over photon energy.", "r²SCAN puts the filled d bands of Cu and Au too high, so any transitions from them begin too low, in a true metal by some tenths of an eV. These are the figures of the magnetic order that is given, and can change much with that order. The plasma energy and colour can be far off if the moments are false.", "The lowest plasmon is taken as the first energy at which ε₁ rises through zero with an ε₂ under 2, or under 5 if that zero is sharp."], "caution": "The crystal's structure or ground state is in some doubt; see the notes after the results.", "values": {"unscreened_plasma_energy_of_free_electrons_eV": 5.57, "least_unscreened_plasma_energy_over_polarisations_eV": 5.51, "polarisation_of_plasmon_and_onset": "none, as they are those of the mean ε", "lowest_plasmon_eV": null, "interband_onset_eV": null, "reflectance_percent": {"450 nm": 58, "550 nm": 61, "633 nm": 62, "650 nm": 63}, "permittivity_at_633_nm": {"ε1": -7.9, "ε2": 19}, "interband_ε2": {"0.5 eV": 61, "0.75 eV": 40, "1 eV": 31, "1.25 eV": 27, "1.5 eV": 24, "2 eV": 18, "3 eV": 9.8, "5 eV": 5.1}, "plasmonic_quality_−ε1/ε2_at_633_nm": 0.42, "colour_CIELAB": {"L*": 83, "a*": -1, "b*": 3, "C*": 3}, "sunlight_absorbed_by_an_opaque_piece_percent": 33, "daylight_through_a_10_nm_film_percent": 25, "width_of_hyperbolic_range_eV": 0.0, "absorption_of_a_small_sphere_in_water_um2_per_um3": {"400 to 700 nm": 19, "700 to 1350 nm": 4.7}, "mean_interband_ε2_from_800_to_2500_nm": 34}, "structure": {"cell": {"a": 3.654, "b": 11.413, "c": 3.788}, "sites": [["Ni", "4c", 0, 0.2481, 0.25], ["Cu", "4c", 0, 0.5932, 0.25], ["Au", "4c", 0, 0.9097, 0.25]], "relaxed_in": "r²SCAN", "starting_structure": "a calculated one from the Alexandria database"}, "ground_state": {"method": "r²SCAN", "program": "dft", "energy_above_hull_meV_per_atom": 87, "magnetic_order": "ferromagnetic", "kind_of_order_is_decided_in_this_method": false}, "notes_on_the_results": {"notes": ["The free electrons' plasma energy is 5.57 eV (5.5 along a, 5.6 along b and 5.6 along c). The mean ε₁ first rises through zero at 5.90 eV, but with an ε₂ of 4.9 that is too damped to count as a plasmon. With such a loss a zero counts only if its width is under a fifth of its energy, and this one's width is more than that energy. The mean ε has no plasmon up to 24 eV.", "The mean ε₂ of the transitions between bands is already over 1 at 0.3 eV, the lowest energy that is looked at, so no onset is given.", "The absorption of a small sphere of it in water has no strong, clear peak between 0.5 and 5 eV, but rises to 88 μm² per μm³ by 5 eV. The sphere's plasmon needs ε₁ near −3.5 and a small ε₂.", "From 5.74 eV to 6.33 eV, ε₁ is negative for one polarisation and positive for another. But to count as hyperbolic it has to be larger in size than ε₂ in both, and no such range is 0.05 eV wide. Within that stretch it comes nearest at 5.88 eV, where ε is −0.20 + 5.0i along a, 0.19 + 4.6i along b and −0.04 + 5.1i along c.", "The remaining notes are on the crystal's structure and ground state.", "The magnetic order is undecided, since the lowest states are too close to rank with confidence. DFT often gives a metal weak moments that the real one lacks, so this one's may not be real."]}, "run_times": {"this_property": ["r²SCAN single point with independent-particle optics (6 atoms, 1,344 k-points, 672-point k-mesh for the optics, 94 bands, k·p interpolation between the k-points, spin-polarised): 58 s on 16 vCPUs (AMD EPYC)."]}}